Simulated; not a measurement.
{"formula": "La2NiRu", "space_group": "Amm2", "property": "orbital make-up of the electronic states", "method": {"name": "r²SCAN, with Löwdin's projections of the states", "program": "our DFT code", "known_error": "In our tests on 61 crystals, our DFT code and VASP agreed within 0.05 eV on a centre and 1 point on a share nine times in ten, but another choice of orbitals often changes a share by 10 to 60% of itself, and typically moves a centre by 0.1 eV, or by 0.3 for an early metal's d and 0.7 for a metal's p."}, "notes": ["Our DFT code projects the states on free atoms' orbitals, made orthogonal by Löwdin's method, and our own script averages over energy, so counts and shares are approximate.", "A shell's centre is the mean energy of the middle 80% of its filled states, over all its element's atoms, and its marks are the means around their 10% and 90% points. Its count includes its share of the bonds, so a formally empty shell has one too.", "Energies are from the Fermi level, and states are counted down to −12 eV, or −17 for La 5d. A shell may have gaps between its marks, so its centre is a mean and needn't be a level. Weight in a distant band can pull a mark far out, and the centre too.", "Densities of states are of both spins, and are converged to about 5%, except beside narrow peaks and in dips. Those at the Fermi level are averaged over about 0.1 eV, so beside a steep edge they take in its tail.", "The rest of the states lies in shells that aren't named, such as most elements' outer s, or in no orbital, as between the atoms. Most metals' empty p shells aren't projected on, so their neighbours' counts and shares take in part of that weight.", "The d shell of La is wide enough to take in part of the neighbours' states, so its weight in the filled states and at the Fermi level can be too high.", "The f shell of La is empty in the free atom, so its count is mixed in from other states, and its weight in the filled states and at the Fermi level depends much on the projection."], "values": {"filled_shells": {"La 5d": {"electrons_per_atom": 2.2, "centre_eV": -1.87, "lower_mark_eV": -3.4, "upper_mark_eV": -0.5}, "La 4f": {"electrons_per_atom": 0.2, "centre_eV": -1.35, "lower_mark_eV": -2.7, "upper_mark_eV": -0.4}, "Ni 3d": {"electrons_per_atom": 8.8, "centre_eV": -1.73, "lower_mark_eV": -2.6, "upper_mark_eV": -0.7}, "Ru 4d": {"electrons_per_atom": 7.5, "centre_eV": -1.65, "lower_mark_eV": -2.9, "upper_mark_eV": -0.5}}, "states_at_the_fermi_level_per_eV_per_atom": 0.41, "mean_states_per_eV_per_atom_in_ranges_from_the_fermi_level": {"−1.5 to 0 eV": 1.65, "−0.3 to 0 eV": 0.73, "0 to 0.3 eV": 0.45, "0 to 1.5 eV": 0.88}, "shares_at_the_fermi_level_percent": {"La 5d": 32, "Ru 4d": 28, "Ni 3d": 17, "La 4f": 4, "the rest": 19}, "states_at_the_fermi_level_per_eV_per_atom_of_its_element": {"La 5d": 0.27, "La 4f": 0.033, "Ni 3d": 0.28, "Ru 4d": 0.47}}, "structure": {"cell": {"a": 4.026, "b": 3.986, "c": 11.518}, "sites": [["La", "2a", 0, 0, 0], ["La", "2b", 0.5, 0, 0.2756], ["Ni", "2a", 0, 0, 0.7061], ["Ru", "2b", 0.5, 0, 0.5645]], "relaxed_in": "r²SCAN", "starting_structure": "a calculated one from the Open Quantum Materials Database"}, "ground_state": {"method": "r²SCAN", "program": "our DFT code", "energy_above_hull_meV_per_atom": 62, "magnetic_order": "none"}, "notes_on_the_results": {"notes": ["Within 1.5 eV of the Fermi level the density of states, per eV and atom and averaged over about 0.1 eV, is highest (2.40) at −1.25 eV. It stays above half of that from −2.83 to −0.48 eV, which reaches beyond those 1.5 eV. Within 1.5 eV of the Fermi level it is lowest (0.37) at +0.05 eV.", "The remaining notes are on the crystal's structure and ground state.", "Another structure of this formula, one from Alexandria in space group P2_1/m, lies 18 meV per atom below the crystal."]}, "run_times": {"this_property": ["Our DFT code, r²SCAN single point with density of states (4 atoms, 900 k-points, 4,624-point k-mesh for the density of states): 28 s on 16 vCPUs (AMD EPYC)."]}}